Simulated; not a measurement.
{"formula": "C6H10S2", "space_group": "P2_1/c", "property": "refractive index and optical absorption", "method": {"name": "r²SCAN+rVV10 by independent particles, moved to HSE06's gap, without excitons, local fields, phonons or spin–orbit coupling", "program": "dft", "known_error": "In our tests on three crystals of molecules or rare-gas atoms the refractive index was 6 to 9% too high, partly because their relaxed cells are denser than the measured ones."}, "notes": ["Local fields, which are strong in a molecule or a molecular ion, would lower the index most along its bonds, and can halve the birefringence.", "The onsets rest on HSE06's gap, which is too narrow in such crystals, and leave out excitons, which lower a real edge and so take back much of that error, or reverse it. In our two tests, that gap lay 0.3 and 0.4 eV above the measured edge of absorption.", "Coordinates of k are in the reciprocal axes of the conventional cell.", "The remaining notes are on the crystal's structure and ground state.", "In a crystal of molecules, the gap in r²SCAN+rVV10 was typically 35 to 45% narrower than by G₀W₀ in our tests."], "structure": {"cell": {"a": 5.243, "b": 13.642, "c": 11.258, "beta": 111.14}, "sites": [["C", "4e", 0.0192, 0.1402, 0.0709], ["C", "4e", 0.1556, 0.6599, 0.5632], ["C", "4e", 0.157, 0.0675, 0.6992], ["C", "4e", 0.2497, 0.0886, 0.1042], ["C", "4e", 0.2904, 0.0626, 0.6187], ["C", "4e", 0.4241, 0.1485, 0.5858], ["H", "4e", 0.0461, 0.6729, 0.3565], ["H", "4e", 0.0578, 0.0039, 0.7211], ["H", "4e", 0.1011, 0.614, 0.6296], ["H", "4e", 0.1463, 0.1362, 0.7461], ["H", "4e", 0.3162, 0.0556, 0.0324], ["H", "4e", 0.2979, -0.006, 0.5708], ["H", "4e", 0.3734, 0.6503, 0.5806], ["H", "4e", 0.3769, 0.077, 0.203], ["H", "4e", 0.3685, 0.6322, 0.9105], ["H", "4e", 0.4306, 0.2117, 0.6459], ["S", "4e", 0.1422, 0.7103, 0.1068], ["S", "4e", 0.2551, 0.1854, 0.4174]], "relaxed_in": "r²SCAN+rVV10", "starting_structure": "a measured one from the Crystallography Open Database"}, "values": {"refractive_index_at_long_wavelengths": 1.77, "electronic_permittivity": 3.15, "refractive_index_at_589_nm": 1.81, "refractive_index_at_589_nm_by_polarisation": {"along b": 1.75, "perpendicular to the ab plane": 1.77, "along a": 1.92}, "birefringence_at_long_wavelengths": 0.156, "birefringence_at_589_nm": 0.176, "abbe_number": 28, "onset_of_direct_absorption_at_1_per_μm_eV": 4.53, "onset_above_band_gap_eV": 0.01, "onset_of_direct_absorption_at_10_per_μm_eV": 4.72, "direct_absorption_at_589_nm_per_μm": 0, "efficiency_of_an_ideal_solar_cell_0.5_μm_thick_by_direct_absorption_percent": 0.0}, "ground_state": {"method": "r²SCAN+rVV10", "program": "dft", "energy_above_hull_meV_per_atom": 161, "magnetic_order": "none"}, "notes_on_the_results": {"notes": ["Every transition is moved up by 0.90 eV, which makes the least direct gap 4.52 eV, as in HSE06. That is also its band gap.", "The transition across r²SCAN+rVV10's least direct gap, at the zone-boundary point k = (0.5, 0, 0), is weak: its Kane energy 2|p|²/m is 0.84 eV, as a mean over polarisations. That is summed over the 4 transitions within about 0.03 eV of the lowest. The first transition at that point whose mean Kane energy is 1 eV or more lies 0.18 eV higher.", "Some polarisation reaches 1 per μm at 4.52 eV, and at 5.17 eV all of them do, a spread of 0.64 eV. The first polarisation lies at 3° from a and the last at 33° from c, 74° apart.", "Up to 12 eV, the mean ε₂, smoothed by 0.1 eV, has 5 peaks, of which the lowest in energy and the most prominent are 0.78 at 4.8 eV, 3.9 at 6.8 eV, 3.2 at 10.2 eV and 3.5 at 11.4 eV.", "The remaining notes are on the crystal's structure and ground state.", "Its volume ends 7% smaller than in the measured structure from which it began. The calculation leaves out thermal and zero-point expansion."]}, "run_times": {"this_property": ["HSE06 single point with band energies (72 atoms, 8 k-points, bands at 4 k-points): 35 s on 32 vCPUs (Intel Xeon).", "r²SCAN+rVV10 single point with independent-particle optics (72 atoms, 24 k-points, 12-point k-mesh for the optics, 270 bands, k·p interpolation between the k-points): 42 s on 16 vCPUs (Intel Xeon).", "r²SCAN+rVV10 single point with independent-particle optics (72 atoms, 24 k-points, 1 k-point for the optics, 110 empty bands): 53 s on 16 vCPUs (Intel Xeon).", "Together these used 44 vCPU-minutes."]}}